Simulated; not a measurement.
{"formula": "La6SnSb2Te3", "space_group": "C2/m", "property": "Bader charges", "method": {"name": "r²SCAN+rVV10, with Bader's analysis of the density", "program": "our DFT code", "known_error": "In our tests on over 100 crystals, our DFT code's and VASP's mean charges of an element differed by 0.01 e in the median, and by about 0.3 e at most, in perchlorates, where our DFT code's match a calculation with all the electrons."}, "notes": ["A Bader charge is not an oxidation state: in a salt it's usually smaller, and in an alloy it also counts how the atoms share the space.", "Our own script averages the atoms' charges, and gives any maximum of the density on a bond between two like atoms of a non-metal or metalloid to those atoms.", "Electrons between the atoms, as in an electride, count as an atom's unless the density has a maximum there.", "The values leave out spin–orbit coupling."], "structure": {"cell": {"a": 20.069, "b": 4.611, "c": 9.199, "beta": 103.2}, "sites": [["La", "4i", 0.1634, 0, 0.0867], ["La", "4i", 0.1684, 0, 0.5786], ["La", "4i", 0.4986, 0, 0.7574], ["Sn", "2a", 0, 0, 0], ["Sb", "4i", 0.3329, 0, 0.6657], ["Te", "2c", 0, 0, 0.5], ["Te", "4i", 0.3325, 0, 0.1671]], "relaxed_in": "r²SCAN+rVV10", "starting_structure": "a calculated one from the Alexandria database"}, "values": {"mean_charges_e": {"La": 1.55, "Sn": -1.8, "Sb": -1.69, "Te": -1.38}, "mean_basin_volumes_Å3": {"La": 24.8, "Sn": 44.6, "Sb": 44.4, "Te": 44.1}}, "ground_state": {"method": "r²SCAN+rVV10", "program": "our DFT code", "energy_above_hull_meV_per_atom": 5, "magnetic_order": "none"}, "run_times": {"this_property": ["Our DFT code, r²SCAN+rVV10 single point with Bader charges (12 atoms, 240 k-points): 31 s on 16 vCPUs (AMD EPYC)."]}}